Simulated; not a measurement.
{"formula": "Sr2CuZn", "space_group": "R3m", "property": "one free layer's structure and bands, and the energy to peel it off the crystal", "method": {"name": "r²SCAN+rVV10", "program": "dft", "known_error": "In our tests its exfoliation energies lay within the wide scatter of measurements for three crystals and 35% under the one measurement for a fourth, and of gapless layers only graphene has been compared, whose work function it put 0.3 eV too low."}, "notes": ["The layer's values leave out spin–orbit coupling.", "The layer was relaxed with about 14 Å of vacuum between its images, keeping its symmetry, and wasn't tested for distortions or unstable vibrations. Its cell is converged to about 0.3% by its stress, with any steps made between relaxations in fixed cells.", "The space group and the ground state are the bulk crystal's, as are the sizes of the errors in the later notes, though their warnings about the method hold for the layer too."], "caution": "Some of these results are doubtful; see the notes after them.", "values": {"exfoliation_energy_meV_per_Å2": 42.1, "exfoliation_energy_meV_per_atom": 172, "layer_band_gap_eV": 0.0, "layer_states_at_fermi_level_per_eV_per_atom": 0.73, "layer_work_function_eV": 2.95, "layer_magnetic_order": "none", "layer_thickness_between_outermost_nuclei_Å": 4.01, "layer_strain_when_freed_percent": 0.5, "layer_spacing_in_the_crystal_Å": 7.87, "shortest_contact_between_layers_Å": 4.5}, "structure": {"free_layer": {"layer_group_in_its_standard_setting": "p-6m2", "cell": {"a": 4.365, "b": 4.365, "gamma": 120.0}, "columns": ["element", "x", "y", "height_Å"], "atoms": [["Sr", 0.0, 0.0, -2.004], ["Sr", 0.0, 0.0, 2.004], ["Cu", 0.3333, 0.6667, 0.0], ["Zn", 0.6667, 0.3333, 0.0]], "relaxed_in": "r²SCAN+rVV10"}, "bulk_crystal": {"cell": {"a": 4.342, "c": 23.617}, "sites": [["Sr", "3a", 0, 0, 0], ["Sr", "3a", 0, 0, 0.1751], ["Cu", "3a", 0, 0, 0.4202], ["Zn", "3a", 0, 0, 0.7541]], "relaxed_in": "r²SCAN+rVV10", "starting_structure": "a calculated one from the Alexandria database"}}, "ground_state": {"method": "r²SCAN+rVV10", "program": "dft", "energy_above_hull_meV_per_atom": 0, "magnetic_order": "none"}, "notes_on_the_results": {"notes": ["Those differ slightly, which adds to the error of any difference between the runs, and can by itself fail a check.", "The shortest contact between the crystal's layers is Sr–Sr, which may be partly a chemical bond, unlike those in the van der Waals crystals of our tests.", "The remaining notes are on the crystal's structure and ground state.", "No moments are counted, by the atomic spheres and the net moment, but the run that gives the ground state's energy is spin-polarised, which the real crystal may not be. Its spin density's absolute value adds up to 0.15 μB per atom. Other results here may be for a state without spin."]}, "run_times": {"this_property": ["r²SCAN+rVV10 single point (4 atoms, 1,521 k-points): 43 s on 4 vCPUs (AMD EPYC).", "r²SCAN+rVV10 single point (4 atoms, 1,521 k-points): 27 s on 16 vCPUs (AMD EPYC).", "r²SCAN+rVV10 single point, 4 runs (4 atoms, 169 k-points, cell with vacuum): from 16 s to 92 s (spin-polarised) on 4 vCPUs (AMD EPYC), summing to 3.6 min.", "r²SCAN+rVV10 relaxation in a fixed cell, 3 runs (4 atoms, 169 k-points, cell with vacuum, 3 steps): 51 to 56 s each on 4 vCPUs (AMD EPYC), summing to 2.7 min.", "r²SCAN+rVV10 single point with band energies (4 atoms, 169 k-points, bands at 90 k-points, cell with vacuum): 43 s on 4 vCPUs (AMD EPYC).", "Together these used 38 vCPU-minutes."]}}